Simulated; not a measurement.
{"formula": "K2TaNbO6", "space_group": "P4mm", "property": "refractive index and optical absorption", "method": {"name": "r²SCAN by independent particles, moved to HSE06's gap, without excitons, local fields, phonons or spin–orbit coupling", "program": "dft", "known_error": "In our tests on 54 crystals with direct gaps over 1.2 eV, it missed the refractive index measured below the gap by 3% on average, while Abbe numbers were about a quarter too high, and absorption near the edge was often only half the measured."}, "notes": ["The onsets share the error of HSE06's gap. In our tests on 25 oxides of early transition metals to which it gave 2 to 4 eV, HSE06 missed the measured gap, mostly an edge of absorption, by 0.4 eV on average, and was usually too wide.", "The remaining notes are on the crystal's structure and ground state.", "The gap in r²SCAN is typically 20 to 30% too narrow, by our tests."], "structure": {"cell": {"a": 5.633, "c": 4.044}, "sites": [["K", "2c", 0.5, 0, 0], ["Ta", "1a", 0, 0, 0.4922], ["Nb", "1b", 0.5, 0.5, 0.4821], ["O", "1a", 0, 0, 0.0196], ["O", "1b", 0.5, 0.5, 0.0222], ["O", "4d", 0.2498, 0.2498, 0.5179]], "relaxed_in": "r²SCAN", "starting_structure": "a calculated one from the Alexandria database"}, "values": {"refractive_index_at_long_wavelengths": 2.14, "electronic_permittivity": 4.59, "refractive_index_at_589_nm": 2.22, "refractive_index_at_589_nm_by_polarisation": {"across c": 2.24, "along c": 2.17}, "birefringence_at_long_wavelengths": 0.051, "birefringence_at_589_nm": 0.07, "abbe_number": 20, "onset_of_direct_absorption_at_1_per_μm_eV": 4.01, "onset_above_band_gap_eV": 0.81, "onset_of_direct_absorption_at_10_per_μm_eV": 4.18, "direct_absorption_at_589_nm_per_μm": 0, "efficiency_of_an_ideal_solar_cell_0.5_μm_thick_by_direct_absorption_percent": 0.0}, "measured": ["Measured on KTa0.5Nb0.5O3 (alloy): refractive index 2.275 (film, at 488 nm).", "Measured on KTa0.5Nb0.5O3 (alloy, tetragonal perovskite, P4mm): refractive index 2.258 (at 632.8 nm, in the basal plane, 298 K, epitaxial film on (001) MgO, prism coupling)."], "ground_state": {"method": "r²SCAN", "program": "dft", "energy_above_hull_meV_per_atom": 2, "magnetic_order": "none"}, "notes_on_the_results": {"notes": ["Every transition is moved up by 0.92 eV, which makes the least direct gap 3.23 eV, as in HSE06. The band gap in HSE06 is 3.20 eV, and without phonons nothing is absorbed between the two.", "The transition across r²SCAN's least direct gap, at Γ, is forbidden or nearly so: its Kane energy 2|p|²/m is under 0.01 eV. The first transition at that point whose mean Kane energy is 1 eV or more lies 0.79 eV higher.", "Direct absorption that is under 1 per μm, but can still matter in a thick piece, begins at the least direct gap of 3.23 eV.", "Some polarisation reaches 1 per μm at 4.00 eV, and at 4.49 eV all of them do, a spread of 0.48 eV. By axis, it is first reached at 4.00 eV across c and 4.49 eV along c.", "Up to 10 eV, the mean ε₂, smoothed by 0.1 eV, has peaks of 6.6 at 5.7 eV and 6.4 at 7.0 eV.", "Sunlight (AM1.5G) offers 1.1 mA/cm² above the band gap of 3.20 eV, of which a film 500 nm thick on a mirror, with no reflection at its front, absorbs 0.0. With only the radiative loss of a perfect absorber with that gap, a film's efficiency would be 0.0%."]}, "run_times": {"this_property": ["HSE06 single point (10 atoms, 64 k-points): 5 s on 16 vCPUs (AMD EPYC).", "r²SCAN single point with independent-particle optics (10 atoms, 175 k-points, 79 bands, k·p interpolation between the k-points): 44 s on 4 vCPUs (Intel Xeon).", "r²SCAN single point with independent-particle optics (10 atoms, 175 k-points, 1 k-point for the optics, 25 empty bands): 18 s on 4 vCPUs (Intel Xeon).", "Together these used 5.5 vCPU-minutes."]}}